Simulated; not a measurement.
{"formula": "Ba2CaReO6", "space_group": "P-1", "property": "lattice thermal conductivity", "of": {"temperature_K": 300}, "method": {"name": "harmonic phonons by finite displacements in r²SCAN", "program": "Our DFT code for the forces and phonopy 4.13 for the interpolation, with our own scripts for the force constants and sums", "known_error": "In our tests of r²SCAN, 11 of 136 crystals with a measured structure had an imaginary mode, and in 7 crystals whose lowest mode was at 20i to 73i cm⁻¹, VASP's lay within 9 cm⁻¹ of it."}, "notes": ["r²SCAN can invent an imaginary mode in a magnetic metal: in our test it gave a stable ferromagnet (hcp Co) a large one, in two programs.", "The k-points can move a metal's low modes far: in our tests a denser mesh raised one by half in one metal, and made a large imaginary one real in another.", "The spectrum is that of this magnetic state, and weak moments that the real metal lacks could hide an instability.", "Wavevectors q are in the reciprocal axes of the conventional cell.", "The values leave out spin–orbit coupling.", "The remaining notes are on the crystal's structure and ground state.", "The crystal's structure is within 0.1 Å of space group R-3.", "The ground state's two gaps alone don't show whether spin–orbit coupling has inverted the bands.", "The magnetic orders were compared without spin–orbit coupling, which is strong on Re, and can change which is lowest.", "r²SCAN can choose the wrong magnetic order, or give one to a crystal that really has none."], "caution": "Some of these results are doubtful; see the notes after them.", "structure": {"cell": {"a": 5.902, "b": 5.903, "c": 5.905, "alpha": 60.42, "beta": 60.38, "gamma": 60.36}, "sites": [["Ba", "2i", 0.2501, 0.2501, 0.2503], ["Ca", "1a", 0, 0, 0], ["Re", "1h", 0.5, 0.5, 0.5], ["O", "2i", 0.2517, 0.2912, 0.7331], ["O", "2i", 0.2704, 0.7508, 0.7061], ["O", "2i", 0.2903, 0.7276, 0.2528]], "relaxed_in": "r²SCAN", "starting_structure": "a measured one from the Crystallography Open Database"}, "values": {"conductivity_W_per_m_K": null}, "ground_state": {"method": "r²SCAN", "program": "our DFT code", "energy_above_hull_meV_per_atom": 0, "magnetic_order": "antiferromagnetic", "kind_of_order_is_decided_in_this_method": false}, "notes_on_the_results": {"notes": ["No conductivity was calculated, since the Boltzmann equation needs every phonon to be real.", "With so small a gap the electrons are smeared by 0.15 eV, as a metal's are, which can put some of them across it.", "There are imaginary modes at 4 of the 8 wavevectors that were calculated. The lowest calculated mode is 261i cm⁻¹ at q = (1/2, 1/2, 0). It has 100% of its kinetic energy on O. O moves furthest. So the crystal, as calculated, would distort at 0 K.", "The remaining notes are on the crystal's structure and ground state.", "The crystal's relaxation began in space group I4/m with 10 atoms in the primitive cell, and didn't keep that symmetry.", "Without a U, the gap in r²SCAN of a compound with moments on an open d shell can be several times too narrow."]}, "run_times": {"this_property": ["Our DFT code, r²SCAN single point, 151 runs (spin-polarised): from 26 s (20 atoms, 240 k-points) to 2.5 min (40 atoms, 120 k-points) on 16 vCPUs, summing to 3.9 h.", "phonopy, phonon spectrum and thermal properties from given force constants (10 atoms): 2 s on 4 vCPUs (AMD EPYC).", "phonopy, phonon density of states from given force constants (10 atoms): 2 s on 4 vCPUs (AMD EPYC).", "Together these used 63 vCPU-hours."]}}